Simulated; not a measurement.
{"formula": "K2SrIn7", "space_group": "Cmcm", "property": "core-level shift in X-ray photoemission", "of": {"line": "K 2p", "reference": "potassium, in space group 229"}, "method": {"name": "r²SCAN without spin–orbit coupling, with a core electron lifted to the Fermi level on one atom in a supercell of 80 atoms, and the valence electrons relaxed (ΔSCF). Our own script subtracts the reference crystal's result", "program": "VASP 6.6.1", "known_error": "In our tests on 43 lines of metals it missed the measured shifts by 0.3 eV on average, and Pd's and Pt's in intermetallics were about 0.6 too high."}, "notes": ["A positive shift is a higher binding energy than the reference's. The initial-state part is from the level's depth in the ground state, and the screening part is positive where the hole is screened less well than in the reference. Satellites, vibrations and surfaces are left out.", "The level's depth is from the crystal's own cell, and the screening part from two runs of the supercell with the same settings, with the hole and without. There the hole's atom is a species of its own, and the others may have softer PAW files.", "The reference was calculated at its measured structure."], "values": {"binding_energy_from_the_fermi_level_eV": 293.41, "binding_energy_shift_eV": -1.19, "initial_state_part_eV": -1.12, "screening_part_eV": -0.07, "counted_from": "the Fermi level", "reference_counted_from": "the Fermi level"}, "structure": {"cell": {"a": 5.059, "b": 12.024, "c": 19.86}, "sites": [["K", "8f", 0, 0.1605, 0.0522], ["Sr", "4c", 0, 0.3414, 0.25], ["In", "4c", 0, 0.044, 0.25], ["In", "8f", 0, 0.1221, 0.6299], ["In", "8f", 0, 0.3593, 0.6751], ["In", "8f", 0, 0.4588, 0.0721]], "relaxed_in": "r²SCAN", "starting_structure": "a calculated one from the Materials Project"}, "ground_state": {"method": "r²SCAN", "program": "our DFT code", "energy_above_hull_meV_per_atom": 0, "magnetic_order": "none"}, "run_times": {"this_property": ["VASP, r²SCAN ground state with its core levels, 2 runs: 20 s (1 atom, 15×15×15 k-mesh) and 17 min (20 atoms, 160 k-points) on 16 vCPUs.", "VASP, r²SCAN ΔSCF core-level binding energy from a ground state and a core-hole run, 2 runs: 6.8 min (27 atoms, 3×3×3 k-mesh) and 21 min (80 atoms, 12 k-points) on 16 vCPUs.", "Together these used 12 vCPU-hours.", "Its runs, timed or not, include those on its reference."]}}